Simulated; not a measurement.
{"formula": "LaRhAg2", "space_group": "I4/mmm", "property": "optical response and colour of a metal", "method": {"name": "r²SCAN", "program": "dft", "known_error": "In our tests on 21 metals, its reflectance near 633 nm missed the measured one by 4 percentage points in the median, but by 19 to 28 in copper, TiN and AuAl₂, and in an earlier test by 38 in VN."}, "notes": ["The spectrum is that of independent particles, without local fields or spin–orbit coupling. The free electrons' damping isn't calculated, but taken as 0.1 eV. The transitions between bands are smeared by 0.1 eV, and their lifetimes, which would smooth peaks and dips, are left out.", "A reflectance is a flat surface's at normal incidence, and the colour is that of its mirror reflection in daylight. They and ε are means over polarisations. The film is free-standing and has that mean ε, and the sunlight is AM1.5G. The sphere is far smaller than the wavelength, and a value for a range is a mean over photon energy.", "r²SCAN puts the filled d bands of Ag too high, so any transitions from them begin too low, in a true metal by some tenths of an eV. r²SCAN misplaces the f levels of La, so the transitions from or to them are unreliable.", "The lowest plasmon is taken as the first energy at which ε₁ rises through zero with an ε₂ under 2, or under 5 if that zero is sharp. The strongest peak of energy loss can lie far higher. Over 8 eV ε₁ often grazes zero, so the plasmon can be many eV wide, and another zero could have counted. Its energy hasn't been tested against measurement."], "values": {"unscreened_plasma_energy_of_free_electrons_eV": 3.75, "polarisation_of_plasmon_and_onset": "none, as they are those of the mean ε", "lowest_plasmon_eV": 10.72, "interband_onset_eV": 0.42, "reflectance_percent": {"450 nm": 50, "550 nm": 50, "633 nm": 46, "650 nm": 46}, "permittivity_at_633_nm": {"ε1": 14, "ε2": 17}, "interband_ε2": {"0.5 eV": 3.1, "0.75 eV": 12, "1 eV": 15, "1.25 eV": 18, "1.5 eV": 18, "2 eV": 18, "3 eV": 16, "5 eV": 8.7}, "colour_CIELAB": {"L*": 76, "a*": -3, "b*": -1, "C*": 3}, "sunlight_absorbed_by_an_opaque_piece_percent": 51, "daylight_through_a_10_nm_film_percent": 19, "width_of_hyperbolic_range_eV": 0.0, "absorption_of_a_small_sphere_in_water_um2_per_um3": {"400 to 700 nm": 11, "700 to 1350 nm": 4.7}, "mean_interband_ε2_from_800_to_2500_nm": 14}, "structure": {"cell": {"a": 4.016, "c": 9.879}, "sites": [["La", "2a", 0, 0, 0], ["Rh", "2b", 0, 0, 0.5], ["Ag", "4d", 0, 0.5, 0.25]], "relaxed_in": "r²SCAN", "starting_structure": "a calculated one from the Alexandria database"}, "ground_state": {"method": "r²SCAN", "program": "dft", "energy_above_hull_meV_per_atom": 38, "magnetic_order": "none"}, "notes_on_the_results": {"notes": ["The free electrons' plasma energy is 3.75 eV (3.8 across c and 3.7 along c). The mean ε₁ first rises through zero at 0.66 eV, but with an ε₂ of 15 that is too damped to count as a plasmon. The lowest zero that is sharp, or has little loss, is the plasmon at 10.72 eV. By axis, the lowest plasmons are: none under 8 eV (a zero at 0.60 eV is too damped) across c and 6.53 eV (a zero at 0.77 eV is too damped) along c.", "Up to 8 eV, the mean ε₂ of the transitions between bands has local peaks of 19 at 1.4 eV and 23 at 2.3 eV. It first reaches 1 at 0.42 eV. A clear window, in which it stays under 1 just above the plasmon, is looked for only where the plasmon lies under 5 eV.", "At 633 nm, depending on the polarisation, it reflects 49% across c and 40% along c, a contrast of 9 points.", "Between 0.5 and 5 eV, a small sphere of it in water absorbs with its most prominent peak at 0.73 eV, where its cross-section for each volume is 5.9 μm² per μm³ and ε is −2.5 + 6.6i for the polarisation that absorbs most. By 5 eV that cross-section has risen further, to 61. The sphere's plasmon needs ε₁ near −3.5 and a small ε₂.", "From 6.54 eV to 7.27 eV, ε₁ is negative for one polarisation and positive for another, and that is the widest of several such stretches. But to count as hyperbolic it has to be larger in size than ε₂ in both, and no such range is 0.05 eV wide. Within that stretch it comes nearest at 6.80 eV, where ε is −2.3 + 3.5i across c and 1.5 + 3.7i along c."]}, "run_times": {"this_property": ["r²SCAN single point with independent-particle optics (4 atoms, 864 k-points, 75 bands, k·p interpolation between the k-points): 54 s on 4 vCPUs (Intel Xeon)."]}}